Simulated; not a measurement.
{"formula": "Cs(NH3)OH", "space_group": "P2_1/c", "property": "refractive index and optical absorption", "method": {"name": "r²SCAN+rVV10 by independent particles, moved to HSE06's gap, without excitons, local fields, phonons or spin–orbit coupling", "program": "dft", "known_error": "In our tests on 54 crystals with direct gaps over 1.2 eV, it missed the refractive index measured below the gap by 3% on average, while Abbe numbers were about a quarter too high, and absorption near the edge was often only half the measured."}, "notes": ["The remaining notes are on the crystal's structure and ground state.", "The gap in r²SCAN+rVV10 is typically 20 to 30% too narrow, by our tests."], "values": {"refractive_index_at_long_wavelengths": 1.64, "electronic_permittivity": 2.69, "refractive_index_at_589_nm": 1.66, "birefringence_at_long_wavelengths": 0.006, "birefringence_at_589_nm": 0.005, "abbe_number": 54, "onset_of_direct_absorption_at_1_per_μm_eV": 6.14, "onset_above_band_gap_eV": 0.29, "onset_of_direct_absorption_at_10_per_μm_eV": 6.83, "direct_absorption_at_589_nm_per_μm": 0, "efficiency_of_an_ideal_solar_cell_0.5_μm_thick_by_direct_absorption_percent": 0.0}, "structure": {"cell": {"a": 4.357, "b": 18.19, "c": 7.945, "beta": 90.07}, "sites": [["Cs", "4e", 0.241, 0.2162, 0.4367], ["Cs", "4e", 0.247, 0.0639, 0.8338], ["O", "4e", 0.2819, 0.0492, 0.2339], ["O", "4e", 0.2728, 0.6962, 0.7447], ["N", "4e", 0.2193, 0.6553, 0.3897], ["N", "4e", 0.245, 0.5707, 0.0065], ["H", "4e", 0.0532, 0.5624, 0.0789], ["H", "4e", 0.1316, 0.0852, 0.197], ["H", "4e", 0.2508, 0.7064, 0.3354], ["H", "4e", 0.2521, 0.6634, 0.5172], ["H", "4e", 0.256, 0.5269, 0.9254], ["H", "4e", 0.2587, 0.6585, 0.8308], ["H", "4e", 0.3876, 0.6205, 0.3462], ["H", "4e", 0.426, 0.5658, 0.0897]], "relaxed_in": "r²SCAN+rVV10", "starting_structure": "a calculated one from the Materials Project"}, "ground_state": {"method": "r²SCAN+rVV10", "program": "dft", "energy_above_hull_meV_per_atom": 0, "magnetic_order": "none"}, "notes_on_the_results": {"notes": ["Every transition is moved up by 1.05 eV, which makes the least direct gap 5.89 eV, as in HSE06. The band gap in HSE06 is 5.86 eV, and without phonons nothing is absorbed between the two.", "The transition across r²SCAN+rVV10's least direct gap, at Γ, is forbidden or nearly so: its Kane energy 2|p|²/m is under 0.01 eV. The first transition at that point whose mean Kane energy is 1 eV or more lies 0.26 eV higher.", "Some polarisation reaches 1 per μm at 6.02 eV, and at 6.30 eV all of them do, a spread of 0.29 eV. The first polarisation lies along b and the last at 25° from c, 90° apart.", "Up to 13 eV, the mean ε₂, smoothed, has peaks of 2.2 at 8.0 eV, 2.3 at 8.8 eV and 1.4 at 10.8 eV.", "The onsets share the error of HSE06's gap. In our tests on crystals other than halides to which it gave 4 to 6 eV, HSE06 missed 14 measured band gaps by 0.4 eV on average, nearly always too narrow, and 28 edges of absorption by as much, either way."]}, "run_times": {"this_property": ["HSE06 single point with band energies (56 atoms, 10 k-points, bands at 7 k-points): 56 s on 16 vCPUs (AMD EPYC).", "r²SCAN+rVV10 single point with independent-particle optics, 2 runs (56 atoms, 30 k-points): 47 s (1 k-point for the optics, 96 empty bands) and 9.3 min (145 empty bands) on 16 vCPUs (AMD EPYC).", "Together these used 2.9 vCPU-hours."]}}